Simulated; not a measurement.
{"formula": "KMoO2(AsO4)", "space_group": "Pnma", "property": "phonon spectrum", "method": {"name": "harmonic phonons by finite displacements in r²SCAN", "program": "The DFT code for the forces and phonopy 4.13 for the interpolation, with our own scripts for the force constants and sums", "known_error": "In our tests of r²SCAN on insulators without moments, the highest optical frequency at Γ, without any longitudinal shift, was typically 1.3% from the measured one (91 crystals) and the entropy at 298 K 1.2% (62), with nine in ten within about 6 and 4%, but one soft polar mode was 30% too low."}, "notes": ["The force constants are from frozen waves at 8 distinct wavevectors, on a superlattice that is at least 13 Å across.", "The LO–TO splitting is from Born charges and ε∞ found by perturbation theory with r²SCAN.", "The optical frequencies at Γ are without the shift of the longitudinal modes.", "The sums over the modes are given whether or not the crystal survives to each temperature, and leave out anharmonicity and thermal expansion.", "An instability between the calculated wavevectors could be missed, as could a weak one to a uniform strain.", "The Debye temperature is that of a Debye spectrum with the same mean frequency, and can lie far from the usual one, which rests on the sound waves.", "The dispersion's lines are in the reciprocal axes of the conventional cell, and run from Γ up to the wave that doubles the primitive cell. A point with * is interpolated, which is least sure for the lowest branches, and can make a real mode imaginary. At ζ = 0 the longitudinal modes have their shift for that direction. Only the lowest and the highest modes are listed, and … stands for the rest.", "Wavevectors q are in the reciprocal axes of the conventional cell.", "The remaining notes are on the crystal's structure and ground state.", "In a wide-gap oxide of Ti, V, Nb, Ta, Mo or W, the gap in r²SCAN is typically 0 to 15% below the measured edge of absorption, by our tests."], "values": {"has_imaginary_modes": false, "highest_frequency_cm-1": 1012, "optical_frequencies_at_gamma_cm-1": [43, 52, 53, 68, 73, 73, 76, 88, 91, 103, 105, 106, 114, 121, 122, 123, 124, 132, 132, 139, 141, 141, 144, 146, 149, 153, 155, 160, 164, 177, 183, 184, 186, 191, 195, 198, 211, 218, 223, 226, 227, 231, 231, 244, 254, 261, 271, 272, 272, 279, 289, 293, 318, 321, 328, 365, 374, 376, 384, 387, 387, 388, 391, 394, 395, 396, 416, 419, 420, 421, 426, 429, 431, 432, 433, 436, 447, 479, 497, 499, 514, 743, 744, 745, 745, 752, 757, 778, 797, 800, 824, 838, 838, 857, 859, 860, 865, 924, 925, 932, 945, 983, 988, 992, 1010], "highest_longitudinal_frequency_at_gamma_cm-1": 1012, "frequencies_at_zone_boundary_cm-1": {"q = (1/2, 0, 0)": [39, 39, 40, 40, 53, 53, 66, 66, 80, 80, 91, 91, 98, 98, 106, 106, 108, 108, 127, 127, 131, 131, 138, 138, 145, 145, 149, 149, 165, 165, 178, 178, 179, 179, 187, 187, 188, 188, 198, 198, 213, 213, 230, 230, 247, 247, 250, 250, 267, 267, 277, 277, 281, 281, 313, 313, 323, 323, 369, 369, 381, 381, 387, 387, 391, 391, 395, 395, 416, 416, 419, 419, 421, 421, 432, 432, 432, 432, 443, 443, 485, 485, 514, 514, 743, 743, 745, 745, 754, 754, 788, 788, 831, 831, 847, 847, 857, 857, 866, 866, 927, 927, 951, 951, 986, 986, 1011, 1011], "q = (0, 0, 1/2)": [41, 41, 52, 52, 58, 58, 80, 80, 89, 89, 93, 93, 95, 95, 98, 98, 110, 110, 124, 124, 133, 133, 139, 139, 144, 144, 153, 153, 155, 155, 170, 170, 173, 173, 185, 185, 192, 192, 199, 199, 218, 218, 227, 227, 234, 234, 246, 246, 264, 264, 284, 284, 287, 287, 296, 296, 322, 322, 369, 369, 372, 372, 389, 389, 395, 395, 395, 395, 412, 412, 419, 419, 429, 429, 430, 430, 437, 437, 441, 441, 492, 492, 518, 518, 744, 744, 744, 744, 768, 768, 796, 796, 811, 811, 832, 832, 858, 858, 868, 868, 931, 931, 940, 940, 989, 989, 1003, 1003], "q = (1/2, 0, 1/2)": [48, 48, 59, 59, 63, 63, 66, 66, 84, 84, 88, 88, 105, 105, 106, 106, 109, 109, 112, 112, 134, 134, 139, 139, 142, 142, 156, 156, 158, 158, 174, 174, 179, 179, 189, 189, 191, 191, 206, 206, 218, 218, 218, 218, 231, 231, 240, 240, 273, 273, 280, 280, 282, 282, 298, 298, 324, 324, 368, 368, 378, 378, 387, 387, 390, 390, 395, 395, 415, 415, 419, 419, 427, 427, 429, 429, 436, 436, 444, 444, 495, 495, 513, 513, 744, 744, 744, 744, 776, 776, 780, 780, 824, 824, 830, 830, 859, 859, 865, 865, 933, 933, 940, 940, 990, 990, 1003, 1003], "q = (1/2, 1/2, 0)": [61, 61, 61, 61, 83, 83, 83, 83, 96, 96, 96, 96, 105, 105, 105, 105, 122, 122, 122, 122, 139, 139, 139, 139, 156, 156, 156, 156, 174, 174, 174, 174, 180, 180, 180, 180, 202, 202, 202, 202, 220, 220, 220, 220, 247, 247, 247, 247, 291, 291, 291, 291, 318, 318, 318, 318, 343, 343, 343, 343, 372, 372, 372, 372, 379, 379, 379, 379, 418, 418, 418, 418, 432, 432, 432, 432, 450, 450, 450, 450, 508, 508, 508, 508, 751, 751, 751, 751, 787, 787, 787, 787, 850, 850, 850, 850, 867, 867, 867, 867, 934, 934, 934, 934, 993, 993, 993, 993], "q = (0, 1/2, 1/2)": [64, 64, 73, 73, 81, 81, 82, 82, 90, 90, 94, 94, 107, 107, 120, 120, 120, 120, 121, 121, 126, 126, 132, 132, 151, 151, 154, 154, 172, 172, 176, 176, 183, 183, 189, 189, 192, 192, 199, 199, 214, 214, 228, 228, 241, 241, 251, 251, 290, 290, 293, 293, 321, 321, 330, 330, 338, 338, 339, 339, 360, 360, 367, 367, 378, 378, 381, 381, 412, 412, 418, 418, 427, 427, 431, 431, 458, 458, 459, 459, 502, 502, 513, 513, 750, 750, 750, 750, 783, 783, 799, 799, 839, 839, 841, 841, 857, 857, 874, 874, 930, 930, 942, 942, 989, 989, 998, 998], "q = (0, 1/2, 0)": [67, 67, 71, 71, 77, 77, 87, 87, 94, 94, 99, 99, 102, 102, 108, 108, 116, 116, 118, 118, 135, 135, 139, 139, 144, 144, 157, 157, 165, 165, 172, 172, 181, 181, 196, 196, 205, 205, 207, 207, 214, 214, 224, 224, 243, 243, 248, 248, 290, 290, 291, 291, 318, 318, 320, 320, 338, 338, 352, 352, 360, 360, 376, 376, 376, 376, 391, 391, 417, 417, 419, 419, 432, 432, 432, 432, 444, 444, 454, 454, 503, 503, 513, 513, 751, 751, 751, 751, 779, 779, 799, 799, 847, 847, 850, 850, 861, 861, 877, 877, 925, 925, 938, 938, 988, 988, 997, 997], "q = (1/2, 1/2, 1/2)": [67, 67, 67, 67, 83, 83, 83, 83, 88, 88, 88, 88, 115, 115, 115, 115, 119, 119, 119, 119, 135, 135, 135, 135, 160, 160, 160, 160, 167, 167, 167, 167, 185, 185, 185, 185, 195, 195, 195, 195, 222, 222, 222, 222, 246, 246, 246, 246, 292, 292, 292, 292, 324, 324, 324, 324, 340, 340, 340, 340, 362, 362, 362, 362, 379, 379, 379, 379, 419, 419, 419, 419, 424, 424, 424, 424, 460, 460, 460, 460, 507, 507, 507, 507, 750, 750, 750, 750, 790, 790, 790, 790, 842, 842, 842, 842, 864, 864, 864, 864, 936, 936, 936, 936, 994, 994, 994, 994]}, "dispersion_cm-1": {"(ζ, 0, 0)": {"ζ = 0": [0, 0, 0, 43, 52, 53, 68, 73, 73, 77, 88, 91, 103, 105, 106, 117, 121, "…", 956, 983, 989, 1010, 1012], "ζ = 1/4*": [20, 25, 42, 42, 52, 53, 58, 64, 73, 89, 91, 91, 99, 104, 106, "…", 954, 984, 988, 1010, 1012], "ζ = 1/2": [39, 39, 40, 40, 53, 53, 66, 66, 80, 80, 91, 91, 98, 98, 106, 106, 108, 108, 127, 127, 131, 131, 138, 138, 145, 145, 149, 149, 165, 165, "…", 866, 866, 927, 927, 951, 951, 986, 986, 1011, 1011]}, "(0, ζ, 0)": {"ζ = 0": [0, 0, 0, 43, 52, 53, 71, 73, 73, 76, 88, 91, 103, 105, 106, 114, 121, "…", 945, 983, 989, 992, 1010], "ζ = 1/4*": [32, 42, 63, 64, 71, 72, 77, 84, 90, 91, 98, 100, 107, 107, 108, "…", 943, 985, 990, 991, 1005], "ζ = 1/2": [67, 67, 71, 71, 77, 77, 87, 87, 94, 94, 99, 99, 102, 102, 108, 108, 116, 116, 118, 118, 135, 135, 139, 139, 144, 144, 157, 157, 165, 165, "…", 877, 877, 925, 925, 938, 938, 988, 988, 997, 997]}, "(0, 0, ζ)": {"ζ = 0": [0, 0, 0, 43, 52, 53, 68, 73, 73, 76, 91, 92, 103, 105, 114, 120, 121, "…", 945, 983, 992, 1001, 1010], "ζ = 1/4*": [29, 31, 43, 49, 51, 54, 68, 80, 82, 82, 85, 88, 98, 103, 108, "…", 944, 986, 991, 1000, 1008], "ζ = 1/2": [41, 41, 52, 52, 58, 58, 80, 80, 89, 89, 93, 93, 95, 95, 98, 98, 110, 110, 124, 124, 133, 133, 139, 139, 144, 144, 153, 153, 155, 155, "…", 868, 868, 931, 931, 940, 940, 989, 989, 1003, 1003]}}, "density_of_states": {"bin_width_cm-1": 100, "percent_of_modes": [11, 24, 14, 14, 12, 2, 0, 7, 7, 6, 1]}, "mean_frequency_cm-1": 385, "mean_frequency_by_element_cm-1": {"K": 123, "Mo": 267, "As": 327, "O": 458}, "debye_temperature_of_the_mean_frequency_K": 739, "widest_gap_cm-1": 219, "branch_groups": [{"branches": 84, "range_cm-1": [0, 524], "kinetic_energy_percent": {"O": 61, "K": 14, "Mo": 13, "As": 12}}, {"branches": 16, "range_cm-1": [743, 894], "kinetic_energy_percent": {"O": 86, "As": 12}}, {"branches": 4, "range_cm-1": [924, 956], "kinetic_energy_percent": {"O": 84, "Mo": 15}}, {"branches": 4, "range_cm-1": [983, 1012], "kinetic_energy_percent": {"O": 89}}], "zero_point_energy_meV_per_atom": 71.7, "vibrational_free_energy_meV_per_atom": {"50 K": 71, "100 K": 69, "200 K": 59, "298 K": 40, "600 K": -50, "1000 K": -225}, "vibrational_entropy_J_per_K_mol_atoms": {"50 K": 1.9, "100 K": 6.2, "200 K": 14.4, "298 K": 21.1, "600 K": 35.6, "1000 K": 47.6}, "isochoric_heat_capacity_J_per_K_mol_atoms": {"50 K": 3.8, "100 K": 8.9, "200 K": 15.0, "298 K": 18.4, "600 K": 22.6, "1000 K": 24.0}, "isochoric_specific_heat_at_298_K_J_per_g_K": 0.541, "mean_on_site_force_constant_N_per_m": {"K": 44, "Mo": 752, "As": 747, "O": 273}, "rms_displacement_along_one_axis_at_298_K_Å": {"K": 0.152, "Mo": 0.078, "As": 0.075, "O": 0.107}, "rms_displacement_along_one_axis_at_0_K_Å": {"K": 0.066, "Mo": 0.035, "As": 0.035, "O": 0.061}, "rms_displacement_by_axis_at_298_K_Å": {"K": {"a": 0.152, "b": 0.129, "c": 0.172}, "Mo": {"a": 0.078, "b": 0.072, "c": 0.084}, "As": {"a": 0.075, "b": 0.065, "c": 0.083}, "O": {"a": 0.106, "b": 0.11, "c": 0.105}}}, "structure": {"cell": {"a": 10.782, "b": 6.646, "c": 6.959}, "sites": [["K", "4a", 0, 0, 0], ["Mo", "4c", 0.1602, 0.25, 0.4542], ["As", "4c", 0.3459, 0.25, 0.0418], ["O", "4c", 0.0901, 0.25, 0.6749], ["O", "4c", 0.2062, 0.25, 0.1499], ["O", "4c", 0.3126, 0.25, 0.5161], ["O", "4c", 0.4715, 0.25, 0.1847], ["O", "8d", 0.1488, 0.5432, 0.3972]], "relaxed_in": "r²SCAN", "starting_structure": "a measured one from the Crystallography Open Database"}, "ground_state": {"method": "r²SCAN", "program": "dft", "energy_above_hull_meV_per_atom": 0, "magnetic_order": "none"}, "notes_on_the_results": {"notes": ["The zone's boundary is listed only where a wave doubles the cell. The softest mode there has 32% of its kinetic energy on O, 29% on Mo, 23% on As and 16% on K, and moves the atoms mostly along c."]}, "run_times": {"this_property": ["r²SCAN single point (36 atoms, 32 k-points): 55 s on 4 vCPUs (Intel Xeon).", "r²SCAN single point, 144 runs: from 8 s (36 atoms, 32 k-points) to 93 s (72 atoms, 16 k-points) on 16 vCPUs, summing to 74 min.", "r²SCAN DFPT permittivity and Born charges with their ground state (36 atoms, 24 k-points, further k-points of its own for the field's response): 41 s on 16 vCPUs (Intel Xeon).", "phonopy, phonon spectrum and thermal properties from given force constants (36 atoms): 8 s on 4 vCPUs (AMD EPYC).", "phonopy, phonon density of states from given force constants (36 atoms): 4 s on 4 vCPUs (AMD EPYC).", "phonopy, phonon dispersion from given force constants (36 atoms): 2 s on 4 vCPUs (AMD EPYC).", "Together these used 20 vCPU-hours."]}}